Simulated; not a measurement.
{"formula": "Ca2Mg(BO3)2", "space_group": "R-3m", "property": "relaxed structure and formation energy", "method": {"name": "r²SCAN", "program": "dft", "known_error": "On oxides and halides in our tests, it missed measured formation enthalpies by 0.07 eV per atom and volumes by 1% on average. Its competing phases and elements may have used any of our builds. Put on one zero, their energies agreed within 0.13 meV per atom in nine of ten, but about one magnetic run in fifty ended in another state."}, "notes": ["A learned potential took the relaxation's first steps, and DFT finished it. No distortion of lower symmetry was looked for, except any that an order of spins or orbitals brings, so the crystal may be unstable against one.", "The hull is built from a list of measured and predicted phases of these elements, in the same method. Most of those were relaxed by a learned potential and then loosely by DFT, which in a few left the potential's cell as it was.", "The formation energy is relative to fcc Ca, hcp Mg, α-rhombohedral B and O₂ molecules.", "The gap in r²SCAN is typically 20 to 30% too narrow, by our tests."], "values": {"formation_energy_eV_per_atom": -3.003, "energy_above_hull_meV_per_atom": 55, "cohesive_energy_eV_per_atom": 6.21, "band_gap_eV": 4.75, "gap_is_direct": true, "least_direct_gap_eV": 4.75, "density_g_per_cm3": 3.18, "volume_Å3_per_atom": 10.54, "magnetic_order": "none", "dimensions_of_bonding": 3, "is_polar": false, "nearest_neighbours_Å": {"B–O": 1.37, "Mg–O": 2.04, "Ca–O": 2.54}, "neighbours": {"Ca": "9 O (3 at 2.54 and 6 at 2.59 Å)", "Mg": "6 O at 2.04 Å [MgO₆ octahedron, angles 82 to 98°]", "B": "3 O at 1.37 Å", "O": "1 B at 1.37 Å, 1 Mg at 2.04 Å and 3 Ca (1 at 2.54 and 2 at 2.59 Å)"}, "shortest_distances_of_other_pairs_Å": {"Ca–Ca": 3.25, "Ca–Mg": 3.34}, "lowest_mixture_of_other_formulas": [{"formula": "Ca3(BO3)2", "space_group": "R-3c", "share_of_atoms": 0.667, "formation_energy_eV_per_atom": -3.146, "structure_is_from": "the Materials Project"}, {"formula": "Mg3(BO3)2", "space_group": "Pnnm", "share_of_atoms": 0.333, "formation_energy_eV_per_atom": -2.884, "structure_is_from": "the Materials Project"}], "energy_above_that_mixture_meV_per_atom": 55}, "structure": {"cell": {"a": 5.052, "c": 15.736}, "sites": [["Ca", "6c", 0, 0, 0.2125], ["Mg", "3a", 0, 0, 0], ["B", "6c", 0, 0, 0.4172], ["O", "18h", 0.1567, 0.8433, 0.5819]], "relaxed_in": "r²SCAN", "before_relaxation": {"source": "a calculated one from the Open Quantum Materials Database", "space_group": "R-3m", "cell": {"a": 5.046, "c": 15.657}, "sites": [["Ca", "6c", 0, 0, 0.2121], ["Mg", "3a", 0, 0, 0], ["B", "6c", 0, 0, 0.4174], ["O", "18h", 0.1574, 0.8426, 0.5818]]}}, "notes_on_the_results": {"notes": ["Through its 9 O, Ca shares faces with 3 Ca and 1 Mg, edges with 3 Mg and 3 B, and corners with 6 Ca and 3 B. Through its 6 O, Mg shares faces with 2 Ca, edges with 6 Ca, and corners with 6 B. Through its 3 O, B shares edges with 3 Ca, and corners with 3 Ca and 3 Mg.", "Another structure of this formula, one from OQMD in space group C2/m, lies 48 meV per atom below the crystal. That structure has a formation energy of −3.051 eV per atom and 10.3 Å³ per atom, and is listed with 11 atoms in its primitive cell. On its own mesh of k-points, that structure's gap is 5.1 eV in r²SCAN.", "No moments survive from a start with parallel spins.", "The band gap is direct, at Γ."]}, "run_times": {"relaxation_and_ground_state": ["The learned potential PET-MAD, first guess at the structure, which DFT may not use (11 atoms): 13 s on 4 vCPUs (AMD EPYC).", "r²SCAN single point, 2 runs (11 atoms): 7 s (108 k-points, spin-polarised) and 8 s (432 k-points) on 4 vCPUs (AMD EPYC).", "r²SCAN relaxation (11 atoms, 108 k-points, 6 steps): 9 s on 4 vCPUs (AMD EPYC).", "r²SCAN single point with band energies, 2 runs (11 atoms, 108 k-points): 5 s (bands at 3 k-points) and 7 s (bands at 65 k-points) on 4 vCPUs (AMD EPYC).", "Together these used 3.3 vCPU-minutes."]}}